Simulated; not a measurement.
{"formula": "CeCu3Mn4O12", "space_group": "Im-3", "property": "magnetic ground state among collinear orders", "method": {"name": "r²SCAN+U (U = 1 eV on Ce and 1.7 eV on Mn)", "program": "dft", "known_error": "On oxides and halides with a U in our tests, it told rightly whether a magnet has a net moment or is an antiferromagnet in 158 of 184, missed measured ordered moments by 0.3 μB on average, and gave an order to 10 of 11 that really have none."}, "notes": ["The moments are spins alone, and a site's is that within a sphere whose radius is about 0.4 of its atom's shortest bond.", "The polarisation is averaged over about 0.1 eV."], "caution": "Some of these results are doubtful; see the notes after them.", "values": {"magnetic_order": "ferrimagnetic", "kind_of_order_is_decided_in_this_method": true, "net_moment_μB_per_formula_unit": 11.0, "magnetisation_T": 0.65, "site_moments_μB": {"Ce": 0.09, "Cu": -0.62, "Mn": 3.09, "O": -0.11}, "spin_polarisation_at_fermi_level_percent": 100, "whole_band_gap_of_the_insulating_spin_eV": 0.94, "list_of_orders": [{"order": "the ground state's order (spins opposed in all of the Cu–Mn pairs at 3.18 Å and none of the Mn–Mn pairs at 3.67 Å)", "energy_meV_per_magnetic_atom": -56}, {"order": "spins opposed in 2/3 of the Cu–Mn pairs at 3.18 Å and none of the Mn–Mn pairs at 3.67 Å", "energy_meV_per_magnetic_atom": -38}, {"order": "spins opposed in 1/3 of the Cu–Mn pairs at 3.18 Å and none of the Mn–Mn pairs at 3.67 Å", "energy_meV_per_magnetic_atom": -21}, {"order": "parallel spins", "energy_meV_per_magnetic_atom": 0}, {"order": "spins opposed in half of the Cu–Mn pairs at 3.18 Å and all of the Mn–Mn pairs at 3.67 Å (0.5 μB on Ce)", "energy_meV_per_magnetic_atom": 114}]}, "structure": {"cell": {"a": 7.323}, "sites": [["Ce", "2a", 0, 0, 0], ["Cu", "6b", 0, 0.5, 0.5], ["Mn", "8c", 0.25, 0.25, 0.25], ["O", "24g", 0, 0.1758, 0.2978]], "relaxed_in": "r²SCAN+U (U = 1 eV on Ce and 1.7 eV on Mn)", "starting_structure": "a calculated one from the Materials Project"}, "ground_state": {"method": "r²SCAN+U", "program": "dft", "energy_above_hull_meV_per_atom": 0}, "notes_on_the_results": {"notes": ["By their coarse meshes of k-points, the list's energies can be several meV off.", "Spins are opposed in all of the Cu–Mn pairs at 3.17 Å and in none of the Cu–Cu pairs at 3.66 Å. The pairs that O bridges at over 140° are Mn–O–Mn at 3.66 Å (141°), all parallel.", "This is the lowest state found from 14 collinear starts. The list's distances and energies, per Cu or Mn atom, are from rougher runs with fewer k-points, on the structure relaxed from parallel spins. With the two compared states relaxed and with the full k-points, this state lies 60 meV per Cu or Mn atom below parallel spins. The list leaves out further states, from +10.5 up.", "The Mn ions lie on a symmetry axis and, by a rough count from the net moment, may have their d level partly filled, and no run started from a Jahn–Teller distortion that alternates from ion to ion. So r²SCAN+U could have missed a gap that needs such a distortion, or an order of the orbitals or charges.", "The electrons with a U may settle in several states, and this is the lowest that a search found in this cell.", "It is a half-metal, with its gap in the minority spin.", "The crystal comes out as a metal with its U, which suits insulators: a U favours moments, and an order of charges or orbitals that would open a gap can be missed."]}}